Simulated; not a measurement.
{"title": "Ga(CH₃)₂* + H* → GaCH₃* + CH₄(g), at neighbouring atoms of two dimers in one row (Ge–Ga(CH₃)₂ and Ge–H) on otherwise H-covered Ge(001)-2×1", "sort": "elimination from an adsorbed fragment", "process": "epitaxy on Ge from the vapour, or its doping, pretreatment or contamination", "equation": "Ga(CH₃)₂* + H* → GaCH₃* + CH₄(g)", "surface": "H-covered Ge(001)-2×1: rows of dimers, eight to a cell. Each dangling bond bears H, except at the reacting site. The site is neighbouring atoms of two dimers in one row (Ge and Ge), of which the first bears Ga(CH₃)₂ and the second H. In the equation, * marks a group on the surface.", "series": [{"series": "elimination from an adsorbed fragment, as the reaction changes (crystal: Ge; face: (001)-2×1; cover of the other sites: H; site: neighbouring atoms of two dimers in one row)", "what_changes": "the reaction", "here": "Ga(CH₃)₂* + H* → GaCH₃* + CH₄(g), at neighbouring atoms of two dimers in one row (Ge–Ga(CH₃)₂ and Ge–H)"}, {"series": "elimination from an adsorbed fragment, as the crystal changes (reaction: Ga(CH₃)₂* + H* → GaCH₃* + CH₄(g); face: (001)-2×1; cover of the other sites: H; site: neighbouring atoms of two dimers in one row)", "what_changes": "the crystal", "here": "Ge, at neighbouring atoms of two dimers in one row (Ge–Ga(CH₃)₂ and Ge–H)"}, {"series": "elimination from an adsorbed fragment, as the site changes (reaction: Ga(CH₃)₂* + H* → GaCH₃* + CH₄(g); crystal: Ge; face: (001)-2×1; cover of the other sites: H)", "what_changes": "the site", "here": "at neighbouring atoms of two dimers in one row (Ge–Ga(CH₃)₂ and Ge–H)"}], "method": {"slab": "The slab has 7 atomic layers, and was built at the bulk's r²SCAN+rVV10 lattice constants. Its lowest two layers are held, as is the underside's ending of H. The top's reconstruction and cover were chosen, and weren't tested against others. For this record DFT relaxed all but the 64 held atoms of the slab's 168 (GaGe₁₁₂C₂H₅₃), in a periodic cell of 16.00 by 16.00 Å at 90° (2.56 nm²) that is 27.5 Å high.", "dft": "Plane-wave PAW DFT in our DFT code, with a cutoff of 510 eV (around which the plane waves fade out), the single k-point (0.25, 0.25), Gaussian smearing of 0.02 eV and a dipole correction. Each gas is one molecule in a box, at the same cutoff. Structures were converged on r²SCAN+rVV10's own forces, to 0.03 eV/Å unless a doubt says otherwise, by our optimiser, in which a learned potential only chooses the next point. Each energy is then a single point with a search for lower electronic states, magnetic ones included. The values in HSE06-D3(BJ), rev-vdW-DF2, RPBE and ωB97M-V are such single points on r²SCAN+rVV10's structures, and not those methods' own minima or saddles. RPBE has no dispersion term, so can put a state that dispersion binds, as it does a large adsorbed molecule, far too high.", "search": "Paths were searched with the potential PET-MAD (PET-MAD-S 1.6, learned from r²SCAN without spin), with D3(BJ) added. From 4 choices of reacting atoms it relaxed 104 poses with the bonds half made, tried to climb from 16 of them to saddles, and drove the bonds from 10 other starts, and found 8 paths, repeats included. The choices were of these sorts: the group's CH₃ leaves with the other site's H; the group's CH₃ leaves with the other site's H, and its Ga atom bonds to that site. 3 of the lowest paths were then tried in DFT. The record gives one that runs downhill from the gas if there is one, and otherwise the lowest, preferring those without side reactions. Each saddle has a negative curvature in DFT, and was followed down on both sides. A lower path, or another reaction altogether, may exist.", "zero_point_terms": "They are harmonic, from the vibrations of 16 atoms at and around the reacting bonds, with all the others held. Each is for r²SCAN+rVV10's own states, and needn't suit a method whose value is between others."}, "known_errors": ["This sort of step hasn't been checked against measurements. Where 17 of our saddles' energies from the gas were set against experiments, mostly for small molecules on silicon and metals, r²SCAN+rVV10 was off by 0.38 eV on average (70% of their mean size), and too low in 16. On the same structures the error was 0.30 eV (55%) in rev-vdW-DF2, 0.28 eV (51%) in RPBE.", "In 94 random steps of this kind, a second search with two to four times the tries found a path more than 0.1 eV lower, or one with no barrier, in 6, where barriers averaged 1.0 eV. Six slower ones hadn't ended, and neither search can find a mechanism that wasn't among its routes.", "On our structures, mostly of non-metals, VASP's single points repeated 133 of r²SCAN+rVV10's barriers to 0.008 eV on average (1% of their mean size), and 159 reaction energies to 0.012 eV (1%). A finer k-mesh moved such values by under 0.01 eV on average (under 1%), and by 0.17 eV at most.", "Energies are electronic ones, extrapolated to no smearing, with no zero-point, thermal or entropy terms and no spin–orbit coupling. They hold for this slab and coverage, and the slab's size wasn't varied for this case."], "reacting_bonds": {"site_and_mechanism": "the group's CH₃ leaves with the other site's H", "bonds_to_form": ["C161–H159"], "bonds_to_break": ["Ga160–C161", "Ge15–H159"]}, "outcome": "One saddle was found on the path.", "values": [{"quantity": "barrier", "definition": "The energy of the saddle less that of the surface before the step. The path itself starts 0.03 eV above the latter, and no barrier between those two was calculated.", "eV": {"r²SCAN+rVV10": 1.58, "HSE06-D3(BJ)": 1.69, "rev-vdW-DF2": 1.45, "RPBE": 1.64, "ωB97M-V": 2.0}, "agreement": "The slab's 4 methods with dispersion span 0.55 eV, or 35% of r²SCAN+rVV10's value.", "zero_point_term_to_add_eV": {"r²SCAN+rVV10": -0.05}}, {"quantity": "reverse barrier", "definition": "The energy of the saddle less that of the path's end.", "eV": {"r²SCAN+rVV10": 1.46, "HSE06-D3(BJ)": 1.5, "rev-vdW-DF2": 1.49, "RPBE": 1.62, "ωB97M-V": 1.63}, "agreement": "The slab's 4 methods with dispersion span 0.17 eV, or 12% of r²SCAN+rVV10's value.", "zero_point_term_to_add_eV": {"r²SCAN+rVV10": -0.14}}, {"quantity": "reaction energy", "definition": "The energy of the products apart less that of the surface before the step. It's negative where the step releases energy. The surface after was relaxed from this path's end, and may not be in its lowest form.", "eV": {"r²SCAN+rVV10": 0.14, "HSE06-D3(BJ)": 0.19, "rev-vdW-DF2": -0.05, "RPBE": -0.2, "ωB97M-V": 0.42}, "agreement": "The slab's 4 methods with dispersion disagree on the sign, and span 0.47 eV, or 336% of r²SCAN+rVV10's value. RPBE, without dispersion, has the opposite sign to r²SCAN+rVV10.", "zero_point_term_to_add_eV": {"r²SCAN+rVV10": 0.04}}, {"quantity": "reaction energy before anything leaves", "definition": "The energy of the path's end less that of the surface before the step.", "eV": {"r²SCAN+rVV10": 0.12, "HSE06-D3(BJ)": 0.19, "rev-vdW-DF2": -0.04, "RPBE": 0.03, "ωB97M-V": 0.38}, "agreement": "The slab's 4 methods with dispersion disagree on the sign, and span 0.42 eV, or 350% of r²SCAN+rVV10's value.", "zero_point_term_to_add_eV": {"r²SCAN+rVV10": 0.09}}, {"quantity": "desorption energy of what leaves", "definition": "The energy of the products apart less that of the path's end. It includes the surface's relaxation afterwards, and no barrier to it was searched for.", "eV": {"r²SCAN+rVV10": 0.02, "HSE06-D3(BJ)": 0.0, "rev-vdW-DF2": -0.01, "RPBE": -0.23, "ωB97M-V": 0.04}, "agreement": "The slab's 4 methods with dispersion lie on both sides of zero, and span 0.05 eV.", "zero_point_term_to_add_eV": {"r²SCAN+rVV10": -0.05}}], "rate_constants": {"about": "log₁₀ of rates in s⁻¹ over one saddle at one site, by harmonic transition-state theory. Each takes its method's energies, and r²SCAN+rVV10's quantum vibrations of the atoms that the zero-point terms cover, with those under 50 cm⁻¹ raised to that. The spread is that of the methods with dispersion. It isn't the whole error, since tunnelling, other paths, anharmonic motion and the other atoms' entropy are left out. None is given where a barrier is too low for the theory, or from a molecule that the method binds by under 3kT. They haven't been checked against measurements, and aren't rates of growth or etching.", "tables": [{"of": "From the surface before the step over the saddle.", "rates": [{"celsius": 300, "log10_per_second": {"r²SCAN+rVV10": -0.9, "HSE06-D3(BJ)": -1.8, "rev-vdW-DF2": 0.3, "RPBE": -1.4, "ωB97M-V": -4.6}, "spread_in_decades": 4.9}, {"celsius": 400, "log10_per_second": {"r²SCAN+rVV10": 1.2, "HSE06-D3(BJ)": 0.4, "rev-vdW-DF2": 2.1, "RPBE": 0.7, "ωB97M-V": -2.0}, "spread_in_decades": 4.1}, {"celsius": 500, "log10_per_second": {"r²SCAN+rVV10": 2.7, "HSE06-D3(BJ)": 2.0, "rev-vdW-DF2": 3.5, "RPBE": 2.3, "ωB97M-V": -0.1}, "spread_in_decades": 3.6}]}]}, "states": {"about": "All of these are r²SCAN+rVV10's, unless a key names another method. An atom's number is its place in the cell, and a bonded neighbour is any atom within about 1.3 times the sum of the covalent radii, which at a saddle can be a mere contact. Energies count from the surface before the step, with any arriving gas far away. An imaginary wavenumber is from DFT's curvature along a direction that the optimiser's model gave, so its size is a lower limit. Stiff vibrations are the harmonic ones above 1300 cm⁻¹, of the atoms around the reacting bonds alone. Bader's charges are left out where their basins were doubtful, and on a slab with covalent bonds between like atoms, where their signs can mislead. Löwdin's are on another scale, and are too positive by the electrons that their orbitals miss, as their mean shows. A slab's gap and edges are those of the whole thin slab at its k-points, surface states and underside included, so they aren't the material's own. Those points omit Γ, so they can overstate even the slab's gap, and serve only to compare states. Where a molecule has no bound empty level, its LUMO is a state of its box. The dipole is the whole cell's, and is positive where its positive end is on top.", "in_order": [{"state": "the surface before the step", "is": "a minimum", "energy_eV": 0.0, "lengths_Å": {"C161–H159": 5.66, "Ga160–C161": 1.96, "Ge15–H159": 1.54}, "bonded_neighbours_Å": {"Ge15": "H159 1.54, Ge31 2.45, Ge27 2.45, Ge16 2.50", "H159": "Ge15 1.54", "Ga160": "C161 1.96, C165 1.96, Ge11 2.43", "C161": "H164 1.09, H163 1.09, H162 1.09, Ga160 1.96"}, "loewdin_charges_e": {"Ge15": 0.08, "H159": -0.03, "Ga160": 0.72, "C161": -0.77, "mean of all atoms": 0.03}, "gap_eV": {"r²SCAN+rVV10": 1.77, "HSE06-D3(BJ)": 2.16}, "band_edges_from_the_vacuum_eV": {"r²SCAN+rVV10": {"highest_filled": -4.96, "lowest_empty": -3.19}, "HSE06-D3(BJ)": {"highest_filled": -5.14, "lowest_empty": -2.98}}, "dipole_e_Å": 0.42}, {"state": "the path's start", "is": "a minimum", "energy_eV": 0.03, "lengths_Å": {"C161–H159": 3.37, "Ga160–C161": 1.95, "Ge15–H159": 1.55}}, {"state": "the saddle", "is": "a saddle", "energy_eV": 1.58, "lengths_Å": {"C161–H159": 1.48, "Ga160–C161": 2.16, "Ge15–H159": 1.94}, "angles_deg": {"Ga160–C161–H159": 56, "Ge15–H159–C161": 163}, "imaginary_wavenumber_per_cm": 1234, "bonded_neighbours_Å": {"Ge15": "H159 1.94, Ge27 2.46, Ge31 2.51, Ge16 2.52, Ga160 3.00", "H159": "Ga160 1.83, Ge15 1.94", "Ga160": "H159 1.83, C165 1.95, C161 2.16, Ge11 2.43, Ge15 3.00", "C161": "H162 1.09, H164 1.09, H163 1.10, Ga160 2.16"}, "loewdin_charges_e": {"Ge15": -0.12, "H159": 0.15, "Ga160": 0.6, "C161": -0.69, "mean of all atoms": 0.03}, "gap_eV": {"r²SCAN+rVV10": 1.61, "HSE06-D3(BJ)": 1.99}, "dipole_e_Å": 0.55}, {"state": "the path's end", "is": "a minimum", "energy_eV": 0.12, "lengths_Å": {"C161–H159": 1.09, "Ga160–C161": 3.03, "Ge15–H159": 3.73}, "bonded_neighbours_Å": {"Ge15": "Ge27 2.45, Ge16 2.52, Ge31 2.53, Ga160 2.53", "H159": "C161 1.09", "Ga160": "C165 1.96, Ge15 2.53, Ge11 2.53", "C161": "H162 1.09, H164 1.09, H163 1.09, H159 1.09"}, "loewdin_charges_e": {"Ge15": -0.08, "H159": 0.19, "Ga160": 0.48, "C161": -0.64, "mean of all atoms": 0.03}, "gap_eV": {"r²SCAN+rVV10": 1.53, "HSE06-D3(BJ)": 1.9}, "dipole_e_Å": 0.5, "other_bonds_since_the_reactants": "Ge15–Ga160 formed"}, {"state": "the surface after the step", "is": "a minimum", "stiff_vibrations_per_cm": [1436, 1438, 2042, 3031, 3113, 3134], "bonded_neighbours_Å": {"Ge15": "Ge27 2.49, Ge16 2.50, Ge31 2.51, Ga160 2.49", "Ga160": "C165 1.96, Ge11 2.49, Ge15 2.49, Ge27 2.98"}, "loewdin_charges_e": {"Ge15": -0.06, "Ga160": 0.42, "mean of all atoms": 0.03}, "gap_eV": {"r²SCAN+rVV10": 1.6, "HSE06-D3(BJ)": 1.98}, "band_edges_from_the_vacuum_eV": {"r²SCAN+rVV10": {"highest_filled": -5.03, "lowest_empty": -3.43}, "HSE06-D3(BJ)": {"highest_filled": -5.19, "lowest_empty": -3.21}}, "dipole_e_Å": 0.33, "other_bonds_since_the_reactants": "Ge15–Ga160 and Ge27–Ga160 formed"}, {"state": "the leaving gas", "is": "a molecule of CH₄", "lengths_Å": {"C161–H159": 1.09}, "bonded_neighbours_Å": {"H159": "C161 1.09", "C161": "H163 1.09, H159 1.09, H164 1.09, H162 1.09"}, "loewdin_charges_e": {"H159": 0.21, "C161": -0.65, "mean of all atoms": 0.04}, "homo_lumo_gap_eV": {"r²SCAN+rVV10": 9.74, "HSE06-D3(BJ)": 10.18}}]}, "structures": {"about": "Positions in Å of the reacting groups and the atoms that hold them, with the vacuum along +z. The slab is periodic in its plane, so two bonded atoms may be printed a cell apart. The minima and saddles are r²SCAN+rVV10's.", "the path's start": "Ge11 8.74 8.00 15.44; Ge15 8.75 11.97 15.30; Ge16 11.25 11.99 15.32; Ge27 8.15 9.95 14.04; Ge31 8.11 14.00 14.08; H159 8.22 11.94 16.75; Ga160 8.04 9.02 17.54; C161 6.16 9.50 17.81; H162 5.67 9.73 16.87; H163 5.62 8.66 18.26; H164 6.08 10.35 18.48; C165 9.49 9.50 18.76", "the saddle": "Ge11 8.75 8.14 15.32; Ge15 8.70 11.85 15.48; Ge16 11.21 11.96 15.34; Ge27 8.18 10.04 13.89; Ge31 8.11 13.91 14.17; H159 7.52 11.02 16.77; Ga160 8.36 9.49 17.31; C161 6.37 10.34 17.40; H162 5.76 10.33 16.50; H163 6.07 9.47 18.00; H164 6.16 11.22 18.00; C165 9.25 9.87 19.00", "the path's end": "Ge11 8.71 8.20 15.41; Ge15 8.72 11.80 15.41; Ge16 11.23 11.95 15.30; Ge27 8.18 10.00 13.84; Ge31 8.10 13.93 14.20; H159 5.79 9.98 16.84; Ga160 8.58 10.00 17.19; C161 5.64 10.08 17.92; H162 4.57 10.02 18.12; H163 6.14 9.27 18.45; H164 6.02 11.04 18.26; C165 9.00 9.99 19.10"}, "run_times": ["relaxations with the learned potential PET-MAD and D3(BJ) (168 atoms): 143 s on 8 vCPUs (Intel Xeon).", "search for the step's paths with the learned potential PET-MAD and D3(BJ) (168 atoms): 2,533 s on 16 vCPUs (AMD EPYC).", "r²SCAN+rVV10 relaxation in our DFT code, with the learned potential PET-MAD choosing the steps, 2 runs (163 to 168 atoms): 171 to 359 s each on 16 vCPUs (AMD EPYC).", "r²SCAN+rVV10 single point in our DFT code, with a search for lower electronic states, 7 runs (163 to 168 atoms): 234 to 762 s each on 16 vCPUs (AMD EPYC).", "r²SCAN+rVV10 search for saddles and their ends in our DFT code, with the learned potential PET-MAD choosing the steps (168 atoms): 4,571 s on 16 vCPUs (AMD EPYC).", "r²SCAN+rVV10 relaxation of a molecule in our DFT code, with the learned potential PET-MAD choosing the steps (5 atoms): 15 s on 8 vCPUs (AMD EPYC).", "r²SCAN+rVV10 single point of a molecule in our DFT code, with a search for lower electronic states (5 atoms): 18 s on 8 vCPUs (AMD EPYC).", "rev-vdW-DF2 single point of a molecule in our DFT code, with a search for lower electronic states (5 atoms): 19 s on 8 vCPUs (AMD EPYC).", "RPBE single point of a molecule in our DFT code, with a search for lower electronic states (5 atoms): 12 s on 8 vCPUs (AMD EPYC).", "HSE06-D3(BJ) single point of a molecule in our DFT code, with a search for lower electronic states (5 atoms): 23 s on 8 vCPUs (AMD EPYC).", "ωB97M-V single point of a molecule in our DFT code, with a search for lower electronic states (5 atoms): 47 s on 8 vCPUs (AMD EPYC).", "rev-vdW-DF2 single point in our DFT code, with a search for lower electronic states (168 atoms): 176 s on 16 vCPUs (AMD EPYC).", "RPBE single point in our DFT code, with a search for lower electronic states (168 atoms): 176 s on 16 vCPUs (AMD EPYC).", "HSE06-D3(BJ) single point in our DFT code, with a search for lower electronic states (168 atoms): 45 s on one H200.", "ωB97M-V single point in our DFT code, with a search for lower electronic states (168 atoms): 124 s on one H200.", "rev-vdW-DF2 single points on 3 structures in our DFT code, with a search for lower electronic states (168 atoms): 516 s on 16 vCPUs (AMD EPYC).", "RPBE single points on 3 structures in our DFT code, with a search for lower electronic states (168 atoms): 474 s on 16 vCPUs (AMD EPYC).", "HSE06-D3(BJ) single points on 3 structures in our DFT code, with a search for lower electronic states (168 atoms): 129 s on one H200.", "ωB97M-V single points on 3 structures in our DFT code, with a search for lower electronic states (168 atoms): 399 s on one H200.", "r²SCAN+rVV10 force constants by finite differences in our DFT code, 4 runs (163 to 168 atoms): 1,725 to 2,975 s each on 16 vCPUs (AMD EPYC).", "r²SCAN+rVV10 force constants by finite differences in our DFT code (5 atoms): 83 s on 8 vCPUs (AMD EPYC)."]}